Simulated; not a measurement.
{"formula": "PrHo3S6", "space_group": "P2_1/m", "property": "point defect", "of": {"defect": "Pr vacancy"}, "method": {"name": "HSE06 supercell at one k-point, with the atoms held where r²SCAN left them after a search in PBEsol, and corrected for its size", "program": "VASP 6.6.1, with our DFT code for the band gap and the permittivities, and pydefect 0.10.1 for the correction"}, "notes": ["Charges from +1 to −3 were calculated, in a supercell of 60 atoms whose images lie 11.0 Å apart. There, at one mean-value k-point, away from Γ, VASP relaxed 46 defect structures with PBEsol, and then, with r²SCAN, the best at each charge that the defect held. A relaxation stops, often at its first step in the second functional, once it is predicted to gain under 4 meV more in the first or 8 meV in the second, and that gain is counted. One that runs out of steps may have up to 50 meV left. The size correction (after Kumagai and Oba) uses a static permittivity of 14.3 to 17.0 by axis.", "At a charge of −1 or above, the vacancy's holes can bond the anions around it in many ways. So further starting structures brought those anions together, or moved one towards the empty site. The most promising new structures, if any, were also relaxed in r²SCAN, and count where it finds them clearly lower. A still lower one isn't ruled out.", "Only the nearest neighbours are listed, so longer bonds may be left out.", "The remaining notes are on the crystal's structure and ground state.", "Pr and Ho are calculated as trivalent, with their 4f electrons held in the core, so those moments and levels are left out. Their PAW files are pslibrary's, regenerated with an added f projector that was set by agreement with VASP.", "The gap in r²SCAN is typically 20 to 30% too narrow, by our tests."], "caution": "Some of these results are doubtful; see the notes after them.", "structure": {"cell": {"a": 11.043, "b": 3.979, "c": 11.321, "beta": 108.8}, "sites": [["Pr", "2e", 0.0497, 0.25, 0.1954], ["Ho", "2e", 0.1615, 0.25, 0.5871], ["Ho", "2e", 0.4421, 0.25, 0.3328], ["Ho", "2e", 0.6797, 0.25, 0.0019], ["S", "2e", 0.1195, 0.25, 0.9635], ["S", "2e", 0.3943, 0.25, 0.558], ["S", "2e", 0.4778, 0.25, 0.1115], ["S", "2e", 0.7332, 0.25, 0.7715], ["S", "2e", 0.8024, 0.25, 0.2514], ["S", "2e", 0.918, 0.25, 0.5928]], "relaxed_in": "r²SCAN", "starting_structure": "a calculated one from the Materials Project"}, "values": {"host_band_gap_eV": 1.79, "stable_charges": [1, -1, -3], "transition_levels": [{"charges": "+1/-1", "above_valence_band_eV": 0.68, "below_conduction_band_eV": 1.11}, {"charges": "-1/-3", "above_valence_band_eV": 1.05, "below_conduction_band_eV": 0.74}]}, "ground_state": {"method": "r²SCAN", "program": "our DFT code", "energy_above_hull_meV_per_atom": 0, "magnetic_order_without_4f_moments": "none"}, "notes_on_the_results": {"notes": ["VASP then ran HSE06 on six of the defect's structures and on the perfect cell, with the atoms held. Those are the states that were stable in r²SCAN or might become so, and the hybrid hasn't tested any other charge. The valence-band top is the perfect cell's highest level, moved by r²SCAN's step from its k-point to the true top, and the gap of 1.8 eV is HSE06's by our DFT code. The 4f electrons of Pr and Ho are held in the core, so any band edge, level or trapping that they would bring is left out.", "As the Fermi level rises through the gap, the defect's charge goes from +1 to −1, then −3. (+1/−1) lies 0.68 eV above the valence-band top and 1.11 eV below the conduction-band bottom. It takes more than one electron at once (negative U), and there the charge 0 lies 0.54 eV higher. (−1/−3) lies 1.05 eV above the valence-band top and 0.74 eV below the conduction-band bottom. It takes more than one electron at once (negative U), and there the charge −2 lies 0.39 eV higher.", "Counting from the valence-band top, the study from r²SCAN's energies, in the same gap, has (+1/−1) unsettled at 0.63 eV; (−1/−3) at 0.95 eV.", "At a charge of −3, its 8 nearest S (at first 2.92 to 3.05 Å away) move about 0.1 Å outwards. At a charge of −1, its 8 nearest S (at first 2.92 to 3.05 Å away) move by up to 0.2 Å outwards and 0.7 Å inwards, and two S have formed a bond of 2.10 Å. At a charge of +1, one S atom nearby moves 2.3 Å towards the site, and then has 2 S at 2.09 to 2.13 Å."], "on_the_method": {"known_error": "This sort of defect wasn't checked systematically, but donors' levels deeper than 0.1 eV were 0.3 eV from measured ones on average, and anion vacancies' 0.5 eV."}}, "run_times": {"this_property": ["Our DFT code, r²SCAN single point (20 atoms, 20 k-points): 22 s on 4 vCPUs (Intel Xeon).", "Our DFT code, HSE06 single point (20 atoms, 36 k-points): 8.8 min on 32 vCPUs (Intel Xeon).", "Our DFT code, r²SCAN single point with band energies (20 atoms, 48 k-points, bands at 4 k-points): 11 s on 16 vCPUs (Intel Xeon).", "Our DFT code, r²SCAN DFPT Γ-point phonons, permittivity and Born charges with their ground state (20 atoms, 48 k-points, 336-point k-mesh for the field's response in a reduced basis): 14 min on 16 vCPUs (AMD EPYC).", "pydefect, finite-size charge corrections, 61 runs: 2 to 7 s each on 4 vCPUs (AMD EPYC), summing to 2.7 min.", "Its runs, timed or not, include those on the perfect crystal, and the semilocal search for the defect's structures."]}}